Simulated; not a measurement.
{"series": "Single H atoms in oxygen vacancies in amorphous In–Ga–Zn oxides in which Zn is 1/4 of the cations", "what_changes": "how much of the rest is Ga, in place of In, and the rate of cooling where the members' names differ in it", "about": "These values are gathered from the members' own records, and the series may have further members that aren't given here. A pair of members is compared in the methods that have both. The methods disagree on it if two put it in opposite orders, each by more than any stated margin, and it's otherwise too close to tell if one is within that margin. Signs are counted likewise. A percentage is null where the mean size is within the margin. Agreement between methods doesn't show that they're right.", "quantities": [{"quantity": "the share of sites that aren't at charge +1 with the Fermi level at the conduction edge, before any hop, in %", "methods_and_checks": ["Plane-wave PAW DFT, in periodic amorphous cells of about 72 metal atoms that a learned potential quenched and r²SCAN relaxed. r²SCAN found the structures, and the hybrids are single points there. DD-PBE0 has 1/ε∞ of exact exchange, and HISS is a double range-separated hybrid. \"HSE06, relaxed\" is no single point, but has each structure converged again in HSE06. At each charge DFT relaxed starting structures about the site, and for a full shell that stayed there a learned potential proposed more. The lowest form at the site was taken, which needn't be the lowest in the cell. Where hops were searched, it then settled, step by step, into any lower minimum that it reaches with its electrons kept, either over less than 0.2 eV or, if that minimum is no hop away, by a way no higher than its lowest hop. Values are for the settled form unless they say otherwise. Only forms with the H on metal were searched, and a hydroxyl beside trapped electrons may lie lower. Further electrons count as the defect's if a metal within 4.2 Å of the H has a good share of them, so their trap may be a new bond beside it. Some starts at −1 moved metals or an O by 1 to 3 Å to make room for one, and how fast such a form arises is unknown. The learned potential followed up only the first round of those starts, and only where that gave a new or lower form. A formation energy has the Fermi level at the conduction edge, counts O from ½O₂ and H from ½H₂ at rest, and has Kumagai and Oba's correction for a charge's images. A level (q/q′) is the Fermi level at which those charges tie. Levels are counted from the same method's conduction edge in the perfect cell, with its atoms at rest, so a negative one is in the gap and a positive one in the band. A site that traps nothing in r²SCAN counts as a donor in the hybrids too, in which no search was made. From each method's conduction edge, 29 levels lay on average 0.57 eV higher in r²SCAN than in the RPA with G₀W₀'s edge, and 0.40 higher in HSE06 (19 and 14% of G₀W₀'s gap). DD-PBE0's and HISS's differed from the RPA's by 2 and 5% of it (root mean squares), though their gaps are 17% wider. In a larger sample r²SCAN's offset from the RPA was about 60% greater in Ga₂O₃ than in In-rich films, and HSE06's 35% (from seven and eight levels), so both probably understate a fall in levels with Ga. Shallow forms may ionise in a larger cell, and are commonest in films with little Ga. We found no measured thermodynamic level or formation energy of this defect in an amorphous film, so those and their trends with composition are unchecked. In crystalline ZnO, r²SCAN makes H on an O site a shallow donor, as is observed. Five of hydrogen's harmonic wavenumbers in crystalline ZnO and In₂O₃ were 5.3% from measured ones in r²SCAN (root mean square, with the stretches' anharmonicity taken out), which just misses our bar of 5%. This defect's two were 8% low and 5% high. HSE06's gap of amorphous InGaZnO₄ is 21% under measured ones, and DD-PBE0's and HISS's are 8 to 9% over."], "members": [{"member": "In:Ga:Zn = 2:1:1, cooled at 10 K/ps", "note": "Of 24 sites.", "r²SCAN": 0.0, "HSE06": 0.0, "DD-PBE0": 8.0, "HISS": 8.0}, {"member": "In:Ga:Zn = 1:2:1, cooled at 10 K/ps", "note": "Of 24 sites.", "r²SCAN": 4.0, "HSE06": 4.0, "DD-PBE0": 33.0, "HISS": 29.0}], "agreement": {"margin": 14.0, "all methods": {"on_each_member's_sign": {"agree": 0, "disagree": 0, "too_close_to_tell": 2}, "on_each_pair's_order": {"agree": 0, "disagree": 0, "too_close_to_tell": 1}}, "HSE06 against r²SCAN": {"on_each_member's_sign": {"agree": 0, "disagree": 0, "too_close_to_tell": 2}, "on_each_pair's_order": {"agree": 0, "disagree": 0, "too_close_to_tell": 1}, "mean_difference": 0.0, "mean_absolute_difference_as_percent_of_the_mean_size": null, "mean_absolute_difference_in_changes_between_members_as_percent_of_their_mean_size": null}, "DD-PBE0 against r²SCAN": {"on_each_member's_sign": {"agree": 0, "disagree": 0, "too_close_to_tell": 2}, "on_each_pair's_order": {"agree": 0, "disagree": 0, "too_close_to_tell": 1}, "mean_difference": 18.5, "mean_absolute_difference_as_percent_of_the_mean_size": null, "mean_absolute_difference_in_changes_between_members_as_percent_of_their_mean_size": null}, "HISS against r²SCAN": {"on_each_member's_sign": {"agree": 0, "disagree": 0, "too_close_to_tell": 2}, "on_each_pair's_order": {"agree": 0, "disagree": 0, "too_close_to_tell": 1}, "mean_difference": 16.5, "mean_absolute_difference_as_percent_of_the_mean_size": null, "mean_absolute_difference_in_changes_between_members_as_percent_of_their_mean_size": null}}}, {"quantity": "the mean over sites of the level (+1/−1) from the conduction edge, in eV", "methods_and_checks": ["Plane-wave PAW DFT, in periodic amorphous cells of about 72 metal atoms that a learned potential quenched and r²SCAN relaxed. r²SCAN found the structures, and the hybrids are single points there. DD-PBE0 has 1/ε∞ of exact exchange, and HISS is a double range-separated hybrid. \"HSE06, relaxed\" is no single point, but has each structure converged again in HSE06. At each charge DFT relaxed starting structures about the site, and for a full shell that stayed there a learned potential proposed more. The lowest form at the site was taken, which needn't be the lowest in the cell. Where hops were searched, it then settled, step by step, into any lower minimum that it reaches with its electrons kept, either over less than 0.2 eV or, if that minimum is no hop away, by a way no higher than its lowest hop. Values are for the settled form unless they say otherwise. Only forms with the H on metal were searched, and a hydroxyl beside trapped electrons may lie lower. Further electrons count as the defect's if a metal within 4.2 Å of the H has a good share of them, so their trap may be a new bond beside it. Some starts at −1 moved metals or an O by 1 to 3 Å to make room for one, and how fast such a form arises is unknown. The learned potential followed up only the first round of those starts, and only where that gave a new or lower form. A formation energy has the Fermi level at the conduction edge, counts O from ½O₂ and H from ½H₂ at rest, and has Kumagai and Oba's correction for a charge's images. A level (q/q′) is the Fermi level at which those charges tie. Levels are counted from the same method's conduction edge in the perfect cell, with its atoms at rest, so a negative one is in the gap and a positive one in the band. A site that has no such form, as one that traps nothing, has no value. Two sites of a cell that give the same values, as where they lead to one form, count once. The methods share their sites, so they can agree on a difference that is only the sites' scatter, and the margin is only about one standard error of a difference. From each method's conduction edge, 29 levels lay on average 0.57 eV higher in r²SCAN than in the RPA with G₀W₀'s edge, and 0.40 higher in HSE06 (19 and 14% of G₀W₀'s gap). DD-PBE0's and HISS's differed from the RPA's by 2 and 5% of it (root mean squares), though their gaps are 17% wider. In a larger sample r²SCAN's offset from the RPA was about 60% greater in Ga₂O₃ than in In-rich films, and HSE06's 35% (from seven and eight levels), so both probably understate a fall in levels with Ga. Shallow forms may ionise in a larger cell, and are commonest in films with little Ga. We found no measured thermodynamic level or formation energy of this defect in an amorphous film, so those and their trends with composition are unchecked. In crystalline ZnO, r²SCAN makes H on an O site a shallow donor, as is observed. Five of hydrogen's harmonic wavenumbers in crystalline ZnO and In₂O₃ were 5.3% from measured ones in r²SCAN (root mean square, with the stretches' anharmonicity taken out), which just misses our bar of 5%. This defect's two were 8% low and 5% high. HSE06's gap of amorphous InGaZnO₄ is 21% under measured ones, and DD-PBE0's and HISS's are 8 to 9% over."], "members": [{"member": "In:Ga:Zn = 2:1:1, cooled at 10 K/ps", "note": "Over 22 of 24 sites, with a standard error of about 0.07. At 1 of the film's sites the form at charge −1 lies over 1 eV above another trap that its search found, and such sites raise the mean. At 15 of those 22 sites it rests on a form that is shallow in r²SCAN, with a filled level over the conduction edge or within 0.3 eV of it, and half or more of such forms ionised in a larger cell.", "r²SCAN": 0.94, "HSE06": 0.77, "DD-PBE0": 0.41, "HISS": 0.49, "HSE06, relaxed": 0.72}, {"member": "In:Ga:Zn = 1:2:1, cooled at 10 K/ps", "note": "Over 23 of 24 sites, with a standard error of about 0.07. At 7 of those 23 sites it rests on a form that is shallow in r²SCAN, with a filled level over the conduction edge or within 0.3 eV of it, and half or more of such forms ionised in a larger cell.", "r²SCAN": 0.71, "HSE06": 0.5, "DD-PBE0": 0.07, "HISS": 0.21, "HSE06, relaxed": 0.46}], "agreement": {"margin": 0.09, "all methods": {"on_each_member's_sign": {"agree": 1, "disagree": 0, "too_close_to_tell": 1}, "on_each_pair's_order": {"agree": 1, "disagree": 0}}, "HSE06 against r²SCAN": {"on_each_member's_sign": {"agree": 2, "disagree": 0}, "on_each_pair's_order": {"agree": 1, "disagree": 0}, "mean_difference": -0.19, "mean_absolute_difference_as_percent_of_the_mean_size": 23.0, "mean_absolute_difference_in_changes_between_members_as_percent_of_their_mean_size": 17.4}, "DD-PBE0 against r²SCAN": {"on_each_member's_sign": {"agree": 1, "disagree": 0, "too_close_to_tell": 1}, "on_each_pair's_order": {"agree": 1, "disagree": 0}, "mean_difference": -0.585, "mean_absolute_difference_as_percent_of_the_mean_size": 70.9, "mean_absolute_difference_in_changes_between_members_as_percent_of_their_mean_size": 47.8}, "HISS against r²SCAN": {"on_each_member's_sign": {"agree": 2, "disagree": 0}, "on_each_pair's_order": {"agree": 1, "disagree": 0}, "mean_difference": -0.475, "mean_absolute_difference_as_percent_of_the_mean_size": 57.6, "mean_absolute_difference_in_changes_between_members_as_percent_of_their_mean_size": 21.7}, "HSE06, relaxed against r²SCAN": {"on_each_member's_sign": {"agree": 2, "disagree": 0}, "on_each_pair's_order": {"agree": 1, "disagree": 0}, "mean_difference": -0.235, "mean_absolute_difference_as_percent_of_the_mean_size": 28.5, "mean_absolute_difference_in_changes_between_members_as_percent_of_their_mean_size": 13.0}}}, {"quantity": "the mean over sites of the level (+1/−1) from the conduction edge once each charge has made the most downhill of its lowest few hops, if any, in eV", "methods_and_checks": ["Plane-wave PAW DFT, in periodic amorphous cells of about 72 metal atoms that a learned potential quenched and r²SCAN relaxed. r²SCAN found the structures, and the hybrids are single points there. DD-PBE0 has 1/ε∞ of exact exchange, and HISS is a double range-separated hybrid. \"HSE06, relaxed\" is no single point, but has each structure converged again in HSE06. At each charge DFT relaxed starting structures about the site, and for a full shell that stayed there a learned potential proposed more. The lowest form at the site was taken, which needn't be the lowest in the cell. Where hops were searched, it then settled, step by step, into any lower minimum that it reaches with its electrons kept, either over less than 0.2 eV or, if that minimum is no hop away, by a way no higher than its lowest hop. Values are for the settled form unless they say otherwise. Only forms with the H on metal were searched, and a hydroxyl beside trapped electrons may lie lower. Further electrons count as the defect's if a metal within 4.2 Å of the H has a good share of them, so their trap may be a new bond beside it. Some starts at −1 moved metals or an O by 1 to 3 Å to make room for one, and how fast such a form arises is unknown. The learned potential followed up only the first round of those starts, and only where that gave a new or lower form. A formation energy has the Fermi level at the conduction edge, counts O from ½O₂ and H from ½H₂ at rest, and has Kumagai and Oba's correction for a charge's images. A level (q/q′) is the Fermi level at which those charges tie. Levels are counted from the same method's conduction edge in the perfect cell, with its atoms at rest, so a negative one is in the gap and a positive one in the band. A site that has no such form, as one that traps nothing, has no value. Two sites of a cell that give the same values, as where they lead to one form, count once. The methods share their sites, so they can agree on a difference that is only the sites' scatter, and the margin is only about one standard error of a difference. From each method's conduction edge, 29 levels lay on average 0.57 eV higher in r²SCAN than in the RPA with G₀W₀'s edge, and 0.40 higher in HSE06 (19 and 14% of G₀W₀'s gap). DD-PBE0's and HISS's differed from the RPA's by 2 and 5% of it (root mean squares), though their gaps are 17% wider. In a larger sample r²SCAN's offset from the RPA was about 60% greater in Ga₂O₃ than in In-rich films, and HSE06's 35% (from seven and eight levels), so both probably understate a fall in levels with Ga. Shallow forms may ionise in a larger cell, and are commonest in films with little Ga. We found no measured thermodynamic level or formation energy of this defect in an amorphous film, so those and their trends with composition are unchecked. In crystalline ZnO, r²SCAN makes H on an O site a shallow donor, as is observed. Five of hydrogen's harmonic wavenumbers in crystalline ZnO and In₂O₃ were 5.3% from measured ones in r²SCAN (root mean square, with the stretches' anharmonicity taken out), which just misses our bar of 5%. This defect's two were 8% low and 5% high. HSE06's gap of amorphous InGaZnO₄ is 21% under measured ones, and DD-PBE0's and HISS's are 8 to 9% over."], "members": [{"member": "In:Ga:Zn = 2:1:1, cooled at 10 K/ps", "note": "Over 22 of 24 sites, with a standard error of about 0.06. At 1 of the film's sites the form at charge −1 lies over 1 eV above another trap that its search found, and such sites raise the mean. At 15 of those 22 sites it rests on a form that is shallow in r²SCAN, with a filled level over the conduction edge or within 0.3 eV of it, and half or more of such forms ionised in a larger cell.", "r²SCAN": 1.04, "HSE06": 0.89, "DD-PBE0": 0.53, "HISS": 0.57, "HSE06, relaxed": 0.84}, {"member": "In:Ga:Zn = 1:2:1, cooled at 10 K/ps", "note": "Over 23 of 24 sites, with a standard error of about 0.06. At 7 of those 23 sites it rests on a form that is shallow in r²SCAN, with a filled level over the conduction edge or within 0.3 eV of it, and half or more of such forms ionised in a larger cell.", "r²SCAN": 0.8, "HSE06": 0.61, "DD-PBE0": 0.18, "HISS": 0.31, "HSE06, relaxed": 0.58}], "agreement": {"margin": 0.08, "all methods": {"on_each_member's_sign": {"agree": 2, "disagree": 0}, "on_each_pair's_order": {"agree": 1, "disagree": 0}}, "HSE06 against r²SCAN": {"on_each_member's_sign": {"agree": 2, "disagree": 0}, "on_each_pair's_order": {"agree": 1, "disagree": 0}, "mean_difference": -0.17, "mean_absolute_difference_as_percent_of_the_mean_size": 18.5, "mean_absolute_difference_in_changes_between_members_as_percent_of_their_mean_size": 16.7}, "DD-PBE0 against r²SCAN": {"on_each_member's_sign": {"agree": 2, "disagree": 0}, "on_each_pair's_order": {"agree": 1, "disagree": 0}, "mean_difference": -0.565, "mean_absolute_difference_as_percent_of_the_mean_size": 61.4, "mean_absolute_difference_in_changes_between_members_as_percent_of_their_mean_size": 45.8}, "HISS against r²SCAN": {"on_each_member's_sign": {"agree": 2, "disagree": 0}, "on_each_pair's_order": {"agree": 1, "disagree": 0}, "mean_difference": -0.48, "mean_absolute_difference_as_percent_of_the_mean_size": 52.2, "mean_absolute_difference_in_changes_between_members_as_percent_of_their_mean_size": 8.3}, "HSE06, relaxed against r²SCAN": {"on_each_member's_sign": {"agree": 2, "disagree": 0}, "on_each_pair's_order": {"agree": 1, "disagree": 0}, "mean_difference": -0.21, "mean_absolute_difference_as_percent_of_the_mean_size": 22.8, "mean_absolute_difference_in_changes_between_members_as_percent_of_their_mean_size": 8.3}}}, {"quantity": "the mean over sites of the formation energy at charge +1, in eV", "methods_and_checks": ["Plane-wave PAW DFT, in periodic amorphous cells of about 72 metal atoms that a learned potential quenched and r²SCAN relaxed. r²SCAN found the structures, and the hybrids are single points there. DD-PBE0 has 1/ε∞ of exact exchange, and HISS is a double range-separated hybrid. \"HSE06, relaxed\" is no single point, but has each structure converged again in HSE06. At each charge DFT relaxed starting structures about the site, and for a full shell that stayed there a learned potential proposed more. The lowest form at the site was taken, which needn't be the lowest in the cell. Where hops were searched, it then settled, step by step, into any lower minimum that it reaches with its electrons kept, either over less than 0.2 eV or, if that minimum is no hop away, by a way no higher than its lowest hop. Values are for the settled form unless they say otherwise. Only forms with the H on metal were searched, and a hydroxyl beside trapped electrons may lie lower. Further electrons count as the defect's if a metal within 4.2 Å of the H has a good share of them, so their trap may be a new bond beside it. Some starts at −1 moved metals or an O by 1 to 3 Å to make room for one, and how fast such a form arises is unknown. The learned potential followed up only the first round of those starts, and only where that gave a new or lower form. A formation energy has the Fermi level at the conduction edge, counts O from ½O₂ and H from ½H₂ at rest, and has Kumagai and Oba's correction for a charge's images. A level (q/q′) is the Fermi level at which those charges tie. Levels are counted from the same method's conduction edge in the perfect cell, with its atoms at rest, so a negative one is in the gap and a positive one in the band. A site that has no such form, as one that traps nothing, has no value. Two sites of a cell that give the same values, as where they lead to one form, count once. The methods share their sites, so they can agree on a difference that is only the sites' scatter, and the margin is only about one standard error of a difference. From each method's conduction edge, 29 levels lay on average 0.57 eV higher in r²SCAN than in the RPA with G₀W₀'s edge, and 0.40 higher in HSE06 (19 and 14% of G₀W₀'s gap). DD-PBE0's and HISS's differed from the RPA's by 2 and 5% of it (root mean squares), though their gaps are 17% wider. In a larger sample r²SCAN's offset from the RPA was about 60% greater in Ga₂O₃ than in In-rich films, and HSE06's 35% (from seven and eight levels), so both probably understate a fall in levels with Ga. Shallow forms may ionise in a larger cell, and are commonest in films with little Ga. We found no measured thermodynamic level or formation energy of this defect in an amorphous film, so those and their trends with composition are unchecked. In crystalline ZnO, r²SCAN makes H on an O site a shallow donor, as is observed. Five of hydrogen's harmonic wavenumbers in crystalline ZnO and In₂O₃ were 5.3% from measured ones in r²SCAN (root mean square, with the stretches' anharmonicity taken out), which just misses our bar of 5%. This defect's two were 8% low and 5% high. HSE06's gap of amorphous InGaZnO₄ is 21% under measured ones, and DD-PBE0's and HISS's are 8 to 9% over."], "members": [{"member": "In:Ga:Zn = 2:1:1, cooled at 10 K/ps", "note": "Over 24 of 24 sites, with a standard error of about 0.08.", "r²SCAN": 3.04, "HSE06": 3.07, "DD-PBE0": 3.46, "HISS": 3.72, "HSE06, relaxed": 3.11}, {"member": "In:Ga:Zn = 1:2:1, cooled at 10 K/ps", "note": "Over 24 of 24 sites, with a standard error of about 0.07.", "r²SCAN": 3.18, "HSE06": 3.24, "DD-PBE0": 3.72, "HISS": 3.85, "HSE06, relaxed": 3.27}], "agreement": {"margin": 0.11, "all methods": {"on_each_member's_sign": {"agree": 2, "disagree": 0}, "on_each_pair's_order": {"agree": 1, "disagree": 0}}, "HSE06 against r²SCAN": {"on_each_member's_sign": {"agree": 2, "disagree": 0}, "on_each_pair's_order": {"agree": 1, "disagree": 0}, "mean_difference": 0.045, "mean_absolute_difference_as_percent_of_the_mean_size": 1.4, "mean_absolute_difference_in_changes_between_members_as_percent_of_their_mean_size": 21.4}, "DD-PBE0 against r²SCAN": {"on_each_member's_sign": {"agree": 2, "disagree": 0}, "on_each_pair's_order": {"agree": 1, "disagree": 0}, "mean_difference": 0.48, "mean_absolute_difference_as_percent_of_the_mean_size": 15.4, "mean_absolute_difference_in_changes_between_members_as_percent_of_their_mean_size": 85.7}, "HISS against r²SCAN": {"on_each_member's_sign": {"agree": 2, "disagree": 0}, "on_each_pair's_order": {"agree": 1, "disagree": 0}, "mean_difference": 0.675, "mean_absolute_difference_as_percent_of_the_mean_size": 21.7, "mean_absolute_difference_in_changes_between_members_as_percent_of_their_mean_size": 7.1}, "HSE06, relaxed against r²SCAN": {"on_each_member's_sign": {"agree": 2, "disagree": 0}, "on_each_pair's_order": {"agree": 1, "disagree": 0}, "mean_difference": 0.08, "mean_absolute_difference_as_percent_of_the_mean_size": 2.6, "mean_absolute_difference_in_changes_between_members_as_percent_of_their_mean_size": 14.3}}}, {"quantity": "the mean over sites of the formation energy at charge −1, in eV", "methods_and_checks": ["Plane-wave PAW DFT, in periodic amorphous cells of about 72 metal atoms that a learned potential quenched and r²SCAN relaxed. r²SCAN found the structures, and the hybrids are single points there. DD-PBE0 has 1/ε∞ of exact exchange, and HISS is a double range-separated hybrid. \"HSE06, relaxed\" is no single point, but has each structure converged again in HSE06. At each charge DFT relaxed starting structures about the site, and for a full shell that stayed there a learned potential proposed more. The lowest form at the site was taken, which needn't be the lowest in the cell. Where hops were searched, it then settled, step by step, into any lower minimum that it reaches with its electrons kept, either over less than 0.2 eV or, if that minimum is no hop away, by a way no higher than its lowest hop. Values are for the settled form unless they say otherwise. Only forms with the H on metal were searched, and a hydroxyl beside trapped electrons may lie lower. Further electrons count as the defect's if a metal within 4.2 Å of the H has a good share of them, so their trap may be a new bond beside it. Some starts at −1 moved metals or an O by 1 to 3 Å to make room for one, and how fast such a form arises is unknown. The learned potential followed up only the first round of those starts, and only where that gave a new or lower form. A formation energy has the Fermi level at the conduction edge, counts O from ½O₂ and H from ½H₂ at rest, and has Kumagai and Oba's correction for a charge's images. A level (q/q′) is the Fermi level at which those charges tie. Levels are counted from the same method's conduction edge in the perfect cell, with its atoms at rest, so a negative one is in the gap and a positive one in the band. A site that has no such form, as one that traps nothing, has no value. Two sites of a cell that give the same values, as where they lead to one form, count once. The methods share their sites, so they can agree on a difference that is only the sites' scatter, and the margin is only about one standard error of a difference. From each method's conduction edge, 29 levels lay on average 0.57 eV higher in r²SCAN than in the RPA with G₀W₀'s edge, and 0.40 higher in HSE06 (19 and 14% of G₀W₀'s gap). DD-PBE0's and HISS's differed from the RPA's by 2 and 5% of it (root mean squares), though their gaps are 17% wider. In a larger sample r²SCAN's offset from the RPA was about 60% greater in Ga₂O₃ than in In-rich films, and HSE06's 35% (from seven and eight levels), so both probably understate a fall in levels with Ga. Shallow forms may ionise in a larger cell, and are commonest in films with little Ga. We found no measured thermodynamic level or formation energy of this defect in an amorphous film, so those and their trends with composition are unchecked. In crystalline ZnO, r²SCAN makes H on an O site a shallow donor, as is observed. Five of hydrogen's harmonic wavenumbers in crystalline ZnO and In₂O₃ were 5.3% from measured ones in r²SCAN (root mean square, with the stretches' anharmonicity taken out), which just misses our bar of 5%. This defect's two were 8% low and 5% high. HSE06's gap of amorphous InGaZnO₄ is 21% under measured ones, and DD-PBE0's and HISS's are 8 to 9% over."], "members": [{"member": "In:Ga:Zn = 2:1:1, cooled at 10 K/ps", "note": "Over 22 of 24 sites, with a standard error of about 0.10. At 1 of the film's sites the form at charge −1 lies over 1 eV above another trap that its search found, and such sites raise the mean. At 15 of those 22 sites it rests on a form that is shallow in r²SCAN, with a filled level over the conduction edge or within 0.3 eV of it, and half or more of such forms ionised in a larger cell.", "r²SCAN": 4.95, "HSE06": 4.63, "DD-PBE0": 4.3, "HISS": 4.72, "HSE06, relaxed": 4.57}, {"member": "In:Ga:Zn = 1:2:1, cooled at 10 K/ps", "note": "Over 23 of 24 sites, with a standard error of about 0.10. At 7 of those 23 sites it rests on a form that is shallow in r²SCAN, with a filled level over the conduction edge or within 0.3 eV of it, and half or more of such forms ionised in a larger cell.", "r²SCAN": 4.6, "HSE06": 4.24, "DD-PBE0": 3.86, "HISS": 4.28, "HSE06, relaxed": 4.2}], "agreement": {"margin": 0.14, "all methods": {"on_each_member's_sign": {"agree": 2, "disagree": 0}, "on_each_pair's_order": {"agree": 1, "disagree": 0}}, "HSE06 against r²SCAN": {"on_each_member's_sign": {"agree": 2, "disagree": 0}, "on_each_pair's_order": {"agree": 1, "disagree": 0}, "mean_difference": -0.34, "mean_absolute_difference_as_percent_of_the_mean_size": 7.1, "mean_absolute_difference_in_changes_between_members_as_percent_of_their_mean_size": 11.4}, "DD-PBE0 against r²SCAN": {"on_each_member's_sign": {"agree": 2, "disagree": 0}, "on_each_pair's_order": {"agree": 1, "disagree": 0}, "mean_difference": -0.695, "mean_absolute_difference_as_percent_of_the_mean_size": 14.6, "mean_absolute_difference_in_changes_between_members_as_percent_of_their_mean_size": 25.7}, "HISS against r²SCAN": {"on_each_member's_sign": {"agree": 2, "disagree": 0}, "on_each_pair's_order": {"agree": 1, "disagree": 0}, "mean_difference": -0.275, "mean_absolute_difference_as_percent_of_the_mean_size": 5.8, "mean_absolute_difference_in_changes_between_members_as_percent_of_their_mean_size": 25.7}, "HSE06, relaxed against r²SCAN": {"on_each_member's_sign": {"agree": 2, "disagree": 0}, "on_each_pair's_order": {"agree": 1, "disagree": 0}, "mean_difference": -0.39, "mean_absolute_difference_as_percent_of_the_mean_size": 8.2, "mean_absolute_difference_in_changes_between_members_as_percent_of_their_mean_size": 5.7}}}, {"quantity": "the mean over sites of the trapped electrons' Kohn–Sham level, where it's the highest filled one, at charge −1, from the conduction edge, in eV", "methods_and_checks": ["Plane-wave PAW DFT, in periodic amorphous cells of about 72 metal atoms that a learned potential quenched and r²SCAN relaxed. r²SCAN found the structures, and the hybrids are single points there. DD-PBE0 has 1/ε∞ of exact exchange, and HISS is a double range-separated hybrid. \"HSE06, relaxed\" is no single point, but has each structure converged again in HSE06. At each charge DFT relaxed starting structures about the site, and for a full shell that stayed there a learned potential proposed more. The lowest form at the site was taken, which needn't be the lowest in the cell. Where hops were searched, it then settled, step by step, into any lower minimum that it reaches with its electrons kept, either over less than 0.2 eV or, if that minimum is no hop away, by a way no higher than its lowest hop. Values are for the settled form unless they say otherwise. Only forms with the H on metal were searched, and a hydroxyl beside trapped electrons may lie lower. Further electrons count as the defect's if a metal within 4.2 Å of the H has a good share of them, so their trap may be a new bond beside it. Some starts at −1 moved metals or an O by 1 to 3 Å to make room for one, and how fast such a form arises is unknown. The learned potential followed up only the first round of those starts, and only where that gave a new or lower form. A formation energy has the Fermi level at the conduction edge, counts O from ½O₂ and H from ½H₂ at rest, and has Kumagai and Oba's correction for a charge's images. A level (q/q′) is the Fermi level at which those charges tie. Levels are counted from the same method's conduction edge in the perfect cell, with its atoms at rest, so a negative one is in the gap and a positive one in the band. A site that has no such form, as one that traps nothing, has no value. Two sites of a cell that give the same values, as where they lead to one form, count once. The methods share their sites, so they can agree on a difference that is only the sites' scatter, and the margin is only about one standard error of a difference. From each method's conduction edge, 29 levels lay on average 0.57 eV higher in r²SCAN than in the RPA with G₀W₀'s edge, and 0.40 higher in HSE06 (19 and 14% of G₀W₀'s gap). DD-PBE0's and HISS's differed from the RPA's by 2 and 5% of it (root mean squares), though their gaps are 17% wider. In a larger sample r²SCAN's offset from the RPA was about 60% greater in Ga₂O₃ than in In-rich films, and HSE06's 35% (from seven and eight levels), so both probably understate a fall in levels with Ga. Shallow forms may ionise in a larger cell, and are commonest in films with little Ga. We found no measured thermodynamic level or formation energy of this defect in an amorphous film, so those and their trends with composition are unchecked. In crystalline ZnO, r²SCAN makes H on an O site a shallow donor, as is observed. Five of hydrogen's harmonic wavenumbers in crystalline ZnO and In₂O₃ were 5.3% from measured ones in r²SCAN (root mean square, with the stretches' anharmonicity taken out), which just misses our bar of 5%. This defect's two were 8% low and 5% high. HSE06's gap of amorphous InGaZnO₄ is 21% under measured ones, and DD-PBE0's and HISS's are 8 to 9% over."], "members": [{"member": "In:Ga:Zn = 2:1:1, cooled at 10 K/ps", "note": "Over 22 of 24 sites, with a standard error of about 0.09. It leaves out any site whose level is buried in the valence band in one of these methods, and so may be too shallow. At 15 of those 22 sites it rests on a form that is shallow in r²SCAN, with a filled level over the conduction edge or within 0.3 eV of it, and half or more of such forms ionised in a larger cell.", "r²SCAN": -0.2, "HSE06": -0.76, "DD-PBE0": -1.53, "HISS": -1.27, "HSE06, relaxed": -0.88}, {"member": "In:Ga:Zn = 1:2:1, cooled at 10 K/ps", "note": "Over 23 of 24 sites, with a standard error of about 0.08. It leaves out any site whose level is buried in the valence band in one of these methods, and so may be too shallow. At 7 of those 23 sites it rests on a form that is shallow in r²SCAN, with a filled level over the conduction edge or within 0.3 eV of it, and half or more of such forms ionised in a larger cell.", "r²SCAN": -0.58, "HSE06": -1.23, "DD-PBE0": -2.18, "HISS": -1.79, "HSE06, relaxed": -1.28}], "agreement": {"margin": 0.12, "all methods": {"on_each_member's_sign": {"agree": 2, "disagree": 0}, "on_each_pair's_order": {"agree": 1, "disagree": 0}}, "HSE06 against r²SCAN": {"on_each_member's_sign": {"agree": 2, "disagree": 0}, "on_each_pair's_order": {"agree": 1, "disagree": 0}, "mean_difference": -0.605, "mean_absolute_difference_as_percent_of_the_mean_size": 155.1, "mean_absolute_difference_in_changes_between_members_as_percent_of_their_mean_size": 23.7}, "DD-PBE0 against r²SCAN": {"on_each_member's_sign": {"agree": 2, "disagree": 0}, "on_each_pair's_order": {"agree": 1, "disagree": 0}, "mean_difference": -1.47, "mean_absolute_difference_as_percent_of_the_mean_size": 375.6, "mean_absolute_difference_in_changes_between_members_as_percent_of_their_mean_size": 71.1}, "HISS against r²SCAN": {"on_each_member's_sign": {"agree": 2, "disagree": 0}, "on_each_pair's_order": {"agree": 1, "disagree": 0}, "mean_difference": -1.14, "mean_absolute_difference_as_percent_of_the_mean_size": 292.3, "mean_absolute_difference_in_changes_between_members_as_percent_of_their_mean_size": 36.8}, "HSE06, relaxed against r²SCAN": {"on_each_member's_sign": {"agree": 2, "disagree": 0}, "on_each_pair's_order": {"agree": 1, "disagree": 0}, "mean_difference": -0.69, "mean_absolute_difference_as_percent_of_the_mean_size": 176.9, "mean_absolute_difference_in_changes_between_members_as_percent_of_their_mean_size": 5.3}}}, {"quantity": "the mean over sites of the energy of filling the same site's vacancy from H₂, from charge 0 to +1, for each H and with electrons at the conduction edge, in eV", "methods_and_checks": ["Plane-wave PAW DFT, in periodic amorphous cells of about 72 metal atoms that a learned potential quenched and r²SCAN relaxed. r²SCAN found the structures, and the hybrids are single points there. DD-PBE0 has 1/ε∞ of exact exchange, and HISS is a double range-separated hybrid. \"HSE06, relaxed\" is no single point, but has each structure converged again in HSE06. At each charge DFT relaxed starting structures about the site, and for a full shell that stayed there a learned potential proposed more. The lowest form at the site was taken, which needn't be the lowest in the cell. Where hops were searched, it then settled, step by step, into any lower minimum that it reaches with its electrons kept, either over less than 0.2 eV or, if that minimum is no hop away, by a way no higher than its lowest hop. Values are for the settled form unless they say otherwise. Only forms with the H on metal were searched, and a hydroxyl beside trapped electrons may lie lower. Further electrons count as the defect's if a metal within 4.2 Å of the H has a good share of them, so their trap may be a new bond beside it. Some starts at −1 moved metals or an O by 1 to 3 Å to make room for one, and how fast such a form arises is unknown. The learned potential followed up only the first round of those starts, and only where that gave a new or lower form. A formation energy has the Fermi level at the conduction edge, counts O from ½O₂ and H from ½H₂ at rest, and has Kumagai and Oba's correction for a charge's images. A level (q/q′) is the Fermi level at which those charges tie. Levels are counted from the same method's conduction edge in the perfect cell, with its atoms at rest, so a negative one is in the gap and a positive one in the band. A site that has no such form, as one that traps nothing, has no value. Two sites of a cell that give the same values, as where they lead to one form, count once. The methods share their sites, so they can agree on a difference that is only the sites' scatter, and the margin is only about one standard error of a difference. From each method's conduction edge, 29 levels lay on average 0.57 eV higher in r²SCAN than in the RPA with G₀W₀'s edge, and 0.40 higher in HSE06 (19 and 14% of G₀W₀'s gap). DD-PBE0's and HISS's differed from the RPA's by 2 and 5% of it (root mean squares), though their gaps are 17% wider. In a larger sample r²SCAN's offset from the RPA was about 60% greater in Ga₂O₃ than in In-rich films, and HSE06's 35% (from seven and eight levels), so both probably understate a fall in levels with Ga. Shallow forms may ionise in a larger cell, and are commonest in films with little Ga. We found no measured thermodynamic level or formation energy of this defect in an amorphous film, so those and their trends with composition are unchecked. In crystalline ZnO, r²SCAN makes H on an O site a shallow donor, as is observed. Five of hydrogen's harmonic wavenumbers in crystalline ZnO and In₂O₃ were 5.3% from measured ones in r²SCAN (root mean square, with the stretches' anharmonicity taken out), which just misses our bar of 5%. This defect's two were 8% low and 5% high. HSE06's gap of amorphous InGaZnO₄ is 21% under measured ones, and DD-PBE0's and HISS's are 8 to 9% over."], "members": [{"member": "In:Ga:Zn = 2:1:1, cooled at 10 K/ps", "note": "Over 23 of 24 sites, with a standard error of about 0.07.", "r²SCAN": -0.65, "HSE06": -0.45, "DD-PBE0": -0.11, "HISS": -0.27, "HSE06, relaxed": -0.41}, {"member": "In:Ga:Zn = 1:2:1, cooled at 10 K/ps", "note": "Over 20 of 24 sites, with a standard error of about 0.08.", "r²SCAN": -0.55, "HSE06": -0.3, "DD-PBE0": 0.1, "HISS": -0.1, "HSE06, relaxed": -0.26}], "agreement": {"margin": 0.11, "all methods": {"on_each_member's_sign": {"agree": 0, "disagree": 0, "too_close_to_tell": 2}, "on_each_pair's_order": {"agree": 0, "disagree": 0, "too_close_to_tell": 1}}, "HSE06 against r²SCAN": {"on_each_member's_sign": {"agree": 2, "disagree": 0}, "on_each_pair's_order": {"agree": 0, "disagree": 0, "too_close_to_tell": 1}, "mean_difference": 0.225, "mean_absolute_difference_as_percent_of_the_mean_size": 37.5, "mean_absolute_difference_in_changes_between_members_as_percent_of_their_mean_size": null}, "DD-PBE0 against r²SCAN": {"on_each_member's_sign": {"agree": 0, "disagree": 0, "too_close_to_tell": 2}, "on_each_pair's_order": {"agree": 0, "disagree": 0, "too_close_to_tell": 1}, "mean_difference": 0.595, "mean_absolute_difference_as_percent_of_the_mean_size": 99.2, "mean_absolute_difference_in_changes_between_members_as_percent_of_their_mean_size": null}, "HISS against r²SCAN": {"on_each_member's_sign": {"agree": 1, "disagree": 0, "too_close_to_tell": 1}, "on_each_pair's_order": {"agree": 0, "disagree": 0, "too_close_to_tell": 1}, "mean_difference": 0.415, "mean_absolute_difference_as_percent_of_the_mean_size": 69.2, "mean_absolute_difference_in_changes_between_members_as_percent_of_their_mean_size": null}, "HSE06, relaxed against r²SCAN": {"on_each_member's_sign": {"agree": 2, "disagree": 0}, "on_each_pair's_order": {"agree": 0, "disagree": 0, "too_close_to_tell": 1}, "mean_difference": 0.265, "mean_absolute_difference_as_percent_of_the_mean_size": 44.2, "mean_absolute_difference_in_changes_between_members_as_percent_of_their_mean_size": null}}}, {"quantity": "the mean over sites of the energy of filling the same site's vacancy from H₂, from charge +2 to +1, for each H and with electrons at the conduction edge, in eV", "methods_and_checks": ["Plane-wave PAW DFT, in periodic amorphous cells of about 72 metal atoms that a learned potential quenched and r²SCAN relaxed. r²SCAN found the structures, and the hybrids are single points there. DD-PBE0 has 1/ε∞ of exact exchange, and HISS is a double range-separated hybrid. \"HSE06, relaxed\" is no single point, but has each structure converged again in HSE06. At each charge DFT relaxed starting structures about the site, and for a full shell that stayed there a learned potential proposed more. The lowest form at the site was taken, which needn't be the lowest in the cell. Where hops were searched, it then settled, step by step, into any lower minimum that it reaches with its electrons kept, either over less than 0.2 eV or, if that minimum is no hop away, by a way no higher than its lowest hop. Values are for the settled form unless they say otherwise. Only forms with the H on metal were searched, and a hydroxyl beside trapped electrons may lie lower. Further electrons count as the defect's if a metal within 4.2 Å of the H has a good share of them, so their trap may be a new bond beside it. Some starts at −1 moved metals or an O by 1 to 3 Å to make room for one, and how fast such a form arises is unknown. The learned potential followed up only the first round of those starts, and only where that gave a new or lower form. A formation energy has the Fermi level at the conduction edge, counts O from ½O₂ and H from ½H₂ at rest, and has Kumagai and Oba's correction for a charge's images. A level (q/q′) is the Fermi level at which those charges tie. Levels are counted from the same method's conduction edge in the perfect cell, with its atoms at rest, so a negative one is in the gap and a positive one in the band. A site that has no such form, as one that traps nothing, has no value. Two sites of a cell that give the same values, as where they lead to one form, count once. The methods share their sites, so they can agree on a difference that is only the sites' scatter, and the margin is only about one standard error of a difference. From each method's conduction edge, 29 levels lay on average 0.57 eV higher in r²SCAN than in the RPA with G₀W₀'s edge, and 0.40 higher in HSE06 (19 and 14% of G₀W₀'s gap). DD-PBE0's and HISS's differed from the RPA's by 2 and 5% of it (root mean squares), though their gaps are 17% wider. In a larger sample r²SCAN's offset from the RPA was about 60% greater in Ga₂O₃ than in In-rich films, and HSE06's 35% (from seven and eight levels), so both probably understate a fall in levels with Ga. Shallow forms may ionise in a larger cell, and are commonest in films with little Ga. We found no measured thermodynamic level or formation energy of this defect in an amorphous film, so those and their trends with composition are unchecked. In crystalline ZnO, r²SCAN makes H on an O site a shallow donor, as is observed. Five of hydrogen's harmonic wavenumbers in crystalline ZnO and In₂O₃ were 5.3% from measured ones in r²SCAN (root mean square, with the stretches' anharmonicity taken out), which just misses our bar of 5%. This defect's two were 8% low and 5% high. HSE06's gap of amorphous InGaZnO₄ is 21% under measured ones, and DD-PBE0's and HISS's are 8 to 9% over."], "members": [{"member": "In:Ga:Zn = 2:1:1, cooled at 10 K/ps", "note": "Over 23 of 24 sites, with a standard error of about 0.08.", "r²SCAN": -0.27, "HSE06": -0.45, "DD-PBE0": -0.84, "HISS": -0.93, "HSE06, relaxed": -0.48}, {"member": "In:Ga:Zn = 1:2:1, cooled at 10 K/ps", "note": "Over 19 of 24 sites, with a standard error of about 0.12.", "r²SCAN": -0.54, "HSE06": -0.74, "DD-PBE0": -1.21, "HISS": -1.2, "HSE06, relaxed": -0.77}], "agreement": {"margin": 0.17, "all methods": {"on_each_member's_sign": {"agree": 2, "disagree": 0}, "on_each_pair's_order": {"agree": 1, "disagree": 0}}, "HSE06 against r²SCAN": {"on_each_member's_sign": {"agree": 2, "disagree": 0}, "on_each_pair's_order": {"agree": 1, "disagree": 0}, "mean_difference": -0.19, "mean_absolute_difference_as_percent_of_the_mean_size": 46.9, "mean_absolute_difference_in_changes_between_members_as_percent_of_their_mean_size": 7.4}, "DD-PBE0 against r²SCAN": {"on_each_member's_sign": {"agree": 2, "disagree": 0}, "on_each_pair's_order": {"agree": 1, "disagree": 0}, "mean_difference": -0.62, "mean_absolute_difference_as_percent_of_the_mean_size": 153.1, "mean_absolute_difference_in_changes_between_members_as_percent_of_their_mean_size": 37.0}, "HISS against r²SCAN": {"on_each_member's_sign": {"agree": 2, "disagree": 0}, "on_each_pair's_order": {"agree": 1, "disagree": 0}, "mean_difference": -0.66, "mean_absolute_difference_as_percent_of_the_mean_size": 163.0, "mean_absolute_difference_in_changes_between_members_as_percent_of_their_mean_size": 0.0}, "HSE06, relaxed against r²SCAN": {"on_each_member's_sign": {"agree": 2, "disagree": 0}, "on_each_pair's_order": {"agree": 1, "disagree": 0}, "mean_difference": -0.22, "mean_absolute_difference_as_percent_of_the_mean_size": 54.3, "mean_absolute_difference_in_changes_between_members_as_percent_of_their_mean_size": 7.4}}}, {"quantity": "the mean over sites of the barrier of the lowest hop found at charge +1 (from H on metal to a hydroxyl), in eV", "methods_and_checks": ["Plane-wave PAW DFT, in periodic amorphous cells of about 72 metal atoms that a learned potential quenched and r²SCAN relaxed. r²SCAN found the structures, and the hybrids are single points there. DD-PBE0 has 1/ε∞ of exact exchange, and HISS is a double range-separated hybrid. \"HSE06, relaxed\" is no single point, but has each structure converged again in HSE06. At each charge DFT relaxed starting structures about the site, and for a full shell that stayed there a learned potential proposed more. The lowest form at the site was taken, which needn't be the lowest in the cell. Where hops were searched, it then settled, step by step, into any lower minimum that it reaches with its electrons kept, either over less than 0.2 eV or, if that minimum is no hop away, by a way no higher than its lowest hop. Values are for the settled form unless they say otherwise. Only forms with the H on metal were searched, and a hydroxyl beside trapped electrons may lie lower. Further electrons count as the defect's if a metal within 4.2 Å of the H has a good share of them, so their trap may be a new bond beside it. Some starts at −1 moved metals or an O by 1 to 3 Å to make room for one, and how fast such a form arises is unknown. The learned potential followed up only the first round of those starts, and only where that gave a new or lower form. A hop moves an O or H by over 1.5 Å to another site, or changes what an H is bonded to. It keeps any trapped electrons at every minimum and saddle on its way, and in r²SCAN has a barrier back of at least 0.15 eV. Its barrier is r²SCAN's highest saddle over the start, with no zero-point energy or correction for images. Where it has several, those within 0.1 eV of that one were tested too, and some lower ones, as where its prefactor is large. Its rate adds the waiting time over any of them that lengthens the wait by a quarter or more in some method. An untested one may still be the slowest. A rate is along that one way, and counts no time in any minimum but the start. A hop's end may fall further. A single hop may be undone, so these aren't the activation energies of diffusion. A hop is a site's lowest of its sort in r²SCAN, even where the defect would sooner ionise. A site has no value where none of that sort was converged, and may have none where its search suggests a lower one, so those that have one needn't be typical. Nor has it one in a method in which the hop is shallow, with a filled level at its start or a counted saddle over the conduction edge or within 0.3 eV of it. Two sites of a cell that give the same values, as where they lead to one form, count once. The methods share their sites, so they can agree on a difference that is only the sites' scatter, and the margin is only about one standard error of a difference. Against the RPA at the same structures, 36 barriers of defects with H were on average 12% lower in r²SCAN, and 7 to 8% in HSE06 and DD-PBE0, while HISS's scattered by 12%. For 24 of bare vacancies, the root mean square difference was 5% in HSE06 and DD-PBE0, 10% in r²SCAN and 14% in HISS. Converged again in cells eight times as large, in r²SCAN at the lower cutoff, 61 barriers moved by 0.10 eV (root mean square; 12% of their mean), and most where the defect rearranges the film widely. Nine more had saddles whose filled level lay over r²SCAN's conduction edge or within 0.3 eV of it, and at least four of those ionised. Even with their electrons kept at the defect, the nine fell by 25% on average (17% in HSE06 at those structures), and two by over 75%. We found no measured barrier or rate that is known to be this defect's, so these values are unchecked. Models of films' anneals and transistors' drift that were built on like calculations have missed their tests against measurements."], "members": [{"member": "In:Ga:Zn = 2:1:1, cooled at 10 K/ps", "note": "Over 23 of 24 sites, with a standard error of about 0.06.", "r²SCAN": 1.17, "HSE06": 1.23, "DD-PBE0": 1.27, "HISS": 1.46, "HSE06, relaxed": 1.23}, {"member": "In:Ga:Zn = 1:2:1, cooled at 10 K/ps", "note": "Over 21 of 24 sites, with a standard error of about 0.07. In r²SCAN the defect would probably ionise first at 2 of them.", "r²SCAN": 1.23, "HSE06": 1.28, "DD-PBE0": 1.34, "HISS": 1.5, "HSE06, relaxed": 1.29}], "agreement": {"margin": 0.09, "all methods": {"on_each_member's_sign": {"agree": 2, "disagree": 0}, "on_each_pair's_order": {"agree": 0, "disagree": 0, "too_close_to_tell": 1}}, "HSE06 against r²SCAN": {"on_each_member's_sign": {"agree": 2, "disagree": 0}, "on_each_pair's_order": {"agree": 0, "disagree": 0, "too_close_to_tell": 1}, "mean_difference": 0.055, "mean_absolute_difference_as_percent_of_the_mean_size": 4.6, "mean_absolute_difference_in_changes_between_members_as_percent_of_their_mean_size": null}, "DD-PBE0 against r²SCAN": {"on_each_member's_sign": {"agree": 2, "disagree": 0}, "on_each_pair's_order": {"agree": 0, "disagree": 0, "too_close_to_tell": 1}, "mean_difference": 0.105, "mean_absolute_difference_as_percent_of_the_mean_size": 8.8, "mean_absolute_difference_in_changes_between_members_as_percent_of_their_mean_size": null}, "HISS against r²SCAN": {"on_each_member's_sign": {"agree": 2, "disagree": 0}, "on_each_pair's_order": {"agree": 0, "disagree": 0, "too_close_to_tell": 1}, "mean_difference": 0.28, "mean_absolute_difference_as_percent_of_the_mean_size": 23.3, "mean_absolute_difference_in_changes_between_members_as_percent_of_their_mean_size": null}, "HSE06, relaxed against r²SCAN": {"on_each_member's_sign": {"agree": 2, "disagree": 0}, "on_each_pair's_order": {"agree": 0, "disagree": 0, "too_close_to_tell": 1}, "mean_difference": 0.06, "mean_absolute_difference_as_percent_of_the_mean_size": 5.0, "mean_absolute_difference_in_changes_between_members_as_percent_of_their_mean_size": null}}}, {"quantity": "the mean over sites of log10 of the rate per second of the lowest hop found at charge +1 (from H on metal to a hydroxyl), at 400 °C", "methods_and_checks": ["Plane-wave PAW DFT, in periodic amorphous cells of about 72 metal atoms that a learned potential quenched and r²SCAN relaxed. r²SCAN found the structures, and the hybrids are single points there. DD-PBE0 has 1/ε∞ of exact exchange, and HISS is a double range-separated hybrid. \"HSE06, relaxed\" is no single point, but has each structure converged again in HSE06. At each charge DFT relaxed starting structures about the site, and for a full shell that stayed there a learned potential proposed more. The lowest form at the site was taken, which needn't be the lowest in the cell. Where hops were searched, it then settled, step by step, into any lower minimum that it reaches with its electrons kept, either over less than 0.2 eV or, if that minimum is no hop away, by a way no higher than its lowest hop. Values are for the settled form unless they say otherwise. Only forms with the H on metal were searched, and a hydroxyl beside trapped electrons may lie lower. Further electrons count as the defect's if a metal within 4.2 Å of the H has a good share of them, so their trap may be a new bond beside it. Some starts at −1 moved metals or an O by 1 to 3 Å to make room for one, and how fast such a form arises is unknown. The learned potential followed up only the first round of those starts, and only where that gave a new or lower form. A hop moves an O or H by over 1.5 Å to another site, or changes what an H is bonded to. It keeps any trapped electrons at every minimum and saddle on its way, and in r²SCAN has a barrier back of at least 0.15 eV. Its barrier is r²SCAN's highest saddle over the start, with no zero-point energy or correction for images. Where it has several, those within 0.1 eV of that one were tested too, and some lower ones, as where its prefactor is large. Its rate adds the waiting time over any of them that lengthens the wait by a quarter or more in some method. An untested one may still be the slowest. A rate is along that one way, and counts no time in any minimum but the start. A hop's end may fall further. A single hop may be undone, so these aren't the activation energies of diffusion. A hop is a site's lowest of its sort in r²SCAN, even where the defect would sooner ionise. A site has no value where none of that sort was converged, and may have none where its search suggests a lower one, so those that have one needn't be typical. Nor has it one in a method in which the hop is shallow, with a filled level at its start or a counted saddle over the conduction edge or within 0.3 eV of it. Rates are from harmonic transition-state theory with quantum modes and no thermal expansion, times Skodje and Truhlar's tunnelling factor for a parabolic barrier. A prefactor is one saddle's rate divided by exp(−barrier/kT), so it includes the zero-point energy, which the barrier leaves out. Every method's rate has r²SCAN's prefactor, in which any other mode within 15 cm⁻¹ of zero counts as 15. Two sites of a cell that give the same values, as where they lead to one form, count once. The methods share their sites, so they can agree on a difference that is only the sites' scatter, and the margin is only about one standard error of a difference. Against the RPA at the same structures, 36 barriers of defects with H were on average 12% lower in r²SCAN, and 7 to 8% in HSE06 and DD-PBE0, while HISS's scattered by 12%. For 24 of bare vacancies, the root mean square difference was 5% in HSE06 and DD-PBE0, 10% in r²SCAN and 14% in HISS. Converged again in cells eight times as large, in r²SCAN at the lower cutoff, 61 barriers moved by 0.10 eV (root mean square; 12% of their mean), and most where the defect rearranges the film widely. Nine more had saddles whose filled level lay over r²SCAN's conduction edge or within 0.3 eV of it, and at least four of those ionised. Even with their electrons kept at the defect, the nine fell by 25% on average (17% in HSE06 at those structures), and two by over 75%. We found no measured barrier or rate that is known to be this defect's, so these values are unchecked. Models of films' anneals and transistors' drift that were built on like calculations have missed their tests against measurements."], "members": [{"member": "In:Ga:Zn = 2:1:1, cooled at 10 K/ps", "note": "Over 23 of 24 sites, with a standard error of about 0.42.", "r²SCAN": 5.0, "HSE06": 4.5, "DD-PBE0": 4.3, "HISS": 2.8, "HSE06, relaxed": 4.5}, {"member": "In:Ga:Zn = 1:2:1, cooled at 10 K/ps", "note": "Over 21 of 24 sites, with a standard error of about 0.49. In r²SCAN the defect would probably ionise first at 2 of them.", "r²SCAN": 4.8, "HSE06": 4.5, "DD-PBE0": 4.0, "HISS": 2.8, "HSE06, relaxed": 4.4}], "agreement": {"margin": 0.7, "all methods": {"on_each_member's_sign": {"agree": 2, "disagree": 0}, "on_each_pair's_order": {"agree": 0, "disagree": 0, "too_close_to_tell": 1}}, "HSE06 against r²SCAN": {"on_each_member's_sign": {"agree": 2, "disagree": 0}, "on_each_pair's_order": {"agree": 0, "disagree": 0, "too_close_to_tell": 1}, "mean_difference": -0.4, "mean_absolute_difference_as_percent_of_the_mean_size": 8.2, "mean_absolute_difference_in_changes_between_members_as_percent_of_their_mean_size": null}, "DD-PBE0 against r²SCAN": {"on_each_member's_sign": {"agree": 2, "disagree": 0}, "on_each_pair's_order": {"agree": 0, "disagree": 0, "too_close_to_tell": 1}, "mean_difference": -0.75, "mean_absolute_difference_as_percent_of_the_mean_size": 15.3, "mean_absolute_difference_in_changes_between_members_as_percent_of_their_mean_size": null}, "HISS against r²SCAN": {"on_each_member's_sign": {"agree": 2, "disagree": 0}, "on_each_pair's_order": {"agree": 0, "disagree": 0, "too_close_to_tell": 1}, "mean_difference": -2.1, "mean_absolute_difference_as_percent_of_the_mean_size": 42.9, "mean_absolute_difference_in_changes_between_members_as_percent_of_their_mean_size": null}, "HSE06, relaxed against r²SCAN": {"on_each_member's_sign": {"agree": 2, "disagree": 0}, "on_each_pair's_order": {"agree": 0, "disagree": 0, "too_close_to_tell": 1}, "mean_difference": -0.45, "mean_absolute_difference_as_percent_of_the_mean_size": 9.2, "mean_absolute_difference_in_changes_between_members_as_percent_of_their_mean_size": null}}}, {"quantity": "the mean over sites of the barrier of the lowest hop found at charge +1 (H moves among the metals), in eV", "methods_and_checks": ["Plane-wave PAW DFT, in periodic amorphous cells of about 72 metal atoms that a learned potential quenched and r²SCAN relaxed. r²SCAN found the structures, and the hybrids are single points there. DD-PBE0 has 1/ε∞ of exact exchange, and HISS is a double range-separated hybrid. \"HSE06, relaxed\" is no single point, but has each structure converged again in HSE06. At each charge DFT relaxed starting structures about the site, and for a full shell that stayed there a learned potential proposed more. The lowest form at the site was taken, which needn't be the lowest in the cell. Where hops were searched, it then settled, step by step, into any lower minimum that it reaches with its electrons kept, either over less than 0.2 eV or, if that minimum is no hop away, by a way no higher than its lowest hop. Values are for the settled form unless they say otherwise. Only forms with the H on metal were searched, and a hydroxyl beside trapped electrons may lie lower. Further electrons count as the defect's if a metal within 4.2 Å of the H has a good share of them, so their trap may be a new bond beside it. Some starts at −1 moved metals or an O by 1 to 3 Å to make room for one, and how fast such a form arises is unknown. The learned potential followed up only the first round of those starts, and only where that gave a new or lower form. A hop moves an O or H by over 1.5 Å to another site, or changes what an H is bonded to. It keeps any trapped electrons at every minimum and saddle on its way, and in r²SCAN has a barrier back of at least 0.15 eV. Its barrier is r²SCAN's highest saddle over the start, with no zero-point energy or correction for images. Where it has several, those within 0.1 eV of that one were tested too, and some lower ones, as where its prefactor is large. Its rate adds the waiting time over any of them that lengthens the wait by a quarter or more in some method. An untested one may still be the slowest. A rate is along that one way, and counts no time in any minimum but the start. A hop's end may fall further. A single hop may be undone, so these aren't the activation energies of diffusion. A hop is a site's lowest of its sort in r²SCAN, even where the defect would sooner ionise. A site has no value where none of that sort was converged, and may have none where its search suggests a lower one, so those that have one needn't be typical. Nor has it one in a method in which the hop is shallow, with a filled level at its start or a counted saddle over the conduction edge or within 0.3 eV of it. Two sites of a cell that give the same values, as where they lead to one form, count once. The methods share their sites, so they can agree on a difference that is only the sites' scatter, and the margin is only about one standard error of a difference. Against the RPA at the same structures, 36 barriers of defects with H were on average 12% lower in r²SCAN, and 7 to 8% in HSE06 and DD-PBE0, while HISS's scattered by 12%. For 24 of bare vacancies, the root mean square difference was 5% in HSE06 and DD-PBE0, 10% in r²SCAN and 14% in HISS. Converged again in cells eight times as large, in r²SCAN at the lower cutoff, 61 barriers moved by 0.10 eV (root mean square; 12% of their mean), and most where the defect rearranges the film widely. Nine more had saddles whose filled level lay over r²SCAN's conduction edge or within 0.3 eV of it, and at least four of those ionised. Even with their electrons kept at the defect, the nine fell by 25% on average (17% in HSE06 at those structures), and two by over 75%. We found no measured barrier or rate that is known to be this defect's, so these values are unchecked. Models of films' anneals and transistors' drift that were built on like calculations have missed their tests against measurements."], "members": [{"member": "In:Ga:Zn = 2:1:1, cooled at 10 K/ps", "note": "Over 14 of 24 sites, with a standard error of about 0.16.", "r²SCAN": 1.66, "HSE06": 1.69, "DD-PBE0": 1.7, "HISS": 1.8, "HSE06, relaxed": 1.68}, {"member": "In:Ga:Zn = 1:2:1, cooled at 10 K/ps", "note": "Over 15 of 24 sites, with a standard error of about 0.12. In r²SCAN the defect would probably ionise first at 1 of them.", "r²SCAN": 1.58, "HSE06": 1.61, "DD-PBE0": 1.62, "HISS": 1.69, "HSE06, relaxed": 1.61}], "agreement": {"margin": 0.22, "all methods": {"on_each_member's_sign": {"agree": 2, "disagree": 0}, "on_each_pair's_order": {"agree": 0, "disagree": 0, "too_close_to_tell": 1}}, "HSE06 against r²SCAN": {"on_each_member's_sign": {"agree": 2, "disagree": 0}, "on_each_pair's_order": {"agree": 0, "disagree": 0, "too_close_to_tell": 1}, "mean_difference": 0.03, "mean_absolute_difference_as_percent_of_the_mean_size": 1.9, "mean_absolute_difference_in_changes_between_members_as_percent_of_their_mean_size": null}, "DD-PBE0 against r²SCAN": {"on_each_member's_sign": {"agree": 2, "disagree": 0}, "on_each_pair's_order": {"agree": 0, "disagree": 0, "too_close_to_tell": 1}, "mean_difference": 0.04, "mean_absolute_difference_as_percent_of_the_mean_size": 2.5, "mean_absolute_difference_in_changes_between_members_as_percent_of_their_mean_size": null}, "HISS against r²SCAN": {"on_each_member's_sign": {"agree": 2, "disagree": 0}, "on_each_pair's_order": {"agree": 0, "disagree": 0, "too_close_to_tell": 1}, "mean_difference": 0.125, "mean_absolute_difference_as_percent_of_the_mean_size": 7.7, "mean_absolute_difference_in_changes_between_members_as_percent_of_their_mean_size": null}, "HSE06, relaxed against r²SCAN": {"on_each_member's_sign": {"agree": 2, "disagree": 0}, "on_each_pair's_order": {"agree": 0, "disagree": 0, "too_close_to_tell": 1}, "mean_difference": 0.025, "mean_absolute_difference_as_percent_of_the_mean_size": 1.5, "mean_absolute_difference_in_changes_between_members_as_percent_of_their_mean_size": null}}}, {"quantity": "the mean over sites of log10 of the rate per second of the lowest hop found at charge +1 (H moves among the metals), at 400 °C", "methods_and_checks": ["Plane-wave PAW DFT, in periodic amorphous cells of about 72 metal atoms that a learned potential quenched and r²SCAN relaxed. r²SCAN found the structures, and the hybrids are single points there. DD-PBE0 has 1/ε∞ of exact exchange, and HISS is a double range-separated hybrid. \"HSE06, relaxed\" is no single point, but has each structure converged again in HSE06. At each charge DFT relaxed starting structures about the site, and for a full shell that stayed there a learned potential proposed more. The lowest form at the site was taken, which needn't be the lowest in the cell. Where hops were searched, it then settled, step by step, into any lower minimum that it reaches with its electrons kept, either over less than 0.2 eV or, if that minimum is no hop away, by a way no higher than its lowest hop. Values are for the settled form unless they say otherwise. Only forms with the H on metal were searched, and a hydroxyl beside trapped electrons may lie lower. Further electrons count as the defect's if a metal within 4.2 Å of the H has a good share of them, so their trap may be a new bond beside it. Some starts at −1 moved metals or an O by 1 to 3 Å to make room for one, and how fast such a form arises is unknown. The learned potential followed up only the first round of those starts, and only where that gave a new or lower form. A hop moves an O or H by over 1.5 Å to another site, or changes what an H is bonded to. It keeps any trapped electrons at every minimum and saddle on its way, and in r²SCAN has a barrier back of at least 0.15 eV. Its barrier is r²SCAN's highest saddle over the start, with no zero-point energy or correction for images. Where it has several, those within 0.1 eV of that one were tested too, and some lower ones, as where its prefactor is large. Its rate adds the waiting time over any of them that lengthens the wait by a quarter or more in some method. An untested one may still be the slowest. A rate is along that one way, and counts no time in any minimum but the start. A hop's end may fall further. A single hop may be undone, so these aren't the activation energies of diffusion. A hop is a site's lowest of its sort in r²SCAN, even where the defect would sooner ionise. A site has no value where none of that sort was converged, and may have none where its search suggests a lower one, so those that have one needn't be typical. Nor has it one in a method in which the hop is shallow, with a filled level at its start or a counted saddle over the conduction edge or within 0.3 eV of it. Rates are from harmonic transition-state theory with quantum modes and no thermal expansion, times Skodje and Truhlar's tunnelling factor for a parabolic barrier. A prefactor is one saddle's rate divided by exp(−barrier/kT), so it includes the zero-point energy, which the barrier leaves out. Every method's rate has r²SCAN's prefactor, in which any other mode within 15 cm⁻¹ of zero counts as 15. Two sites of a cell that give the same values, as where they lead to one form, count once. The methods share their sites, so they can agree on a difference that is only the sites' scatter, and the margin is only about one standard error of a difference. Against the RPA at the same structures, 36 barriers of defects with H were on average 12% lower in r²SCAN, and 7 to 8% in HSE06 and DD-PBE0, while HISS's scattered by 12%. For 24 of bare vacancies, the root mean square difference was 5% in HSE06 and DD-PBE0, 10% in r²SCAN and 14% in HISS. Converged again in cells eight times as large, in r²SCAN at the lower cutoff, 61 barriers moved by 0.10 eV (root mean square; 12% of their mean), and most where the defect rearranges the film widely. Nine more had saddles whose filled level lay over r²SCAN's conduction edge or within 0.3 eV of it, and at least four of those ionised. Even with their electrons kept at the defect, the nine fell by 25% on average (17% in HSE06 at those structures), and two by over 75%. We found no measured barrier or rate that is known to be this defect's, so these values are unchecked. Models of films' anneals and transistors' drift that were built on like calculations have missed their tests against measurements."], "members": [{"member": "In:Ga:Zn = 2:1:1, cooled at 10 K/ps", "note": "Over 14 of 24 sites, with a standard error of about 1.09.", "r²SCAN": 0.9, "HSE06": 0.6, "DD-PBE0": 0.6, "HISS": -0.2, "HSE06, relaxed": 0.7}, {"member": "In:Ga:Zn = 1:2:1, cooled at 10 K/ps", "note": "Over 14 of 24 sites, with a standard error of about 1.07. In r²SCAN the defect would probably ionise first at 1 of them.", "r²SCAN": 1.9, "HSE06": 1.7, "DD-PBE0": 1.6, "HISS": 1.1, "HSE06, relaxed": 1.7}], "agreement": {"margin": 1.53, "all methods": {"on_each_member's_sign": {"agree": 0, "disagree": 0, "too_close_to_tell": 2}, "on_each_pair's_order": {"agree": 0, "disagree": 0, "too_close_to_tell": 1}}, "HSE06 against r²SCAN": {"on_each_member's_sign": {"agree": 1, "disagree": 0, "too_close_to_tell": 1}, "on_each_pair's_order": {"agree": 0, "disagree": 0, "too_close_to_tell": 1}, "mean_difference": -0.25, "mean_absolute_difference_as_percent_of_the_mean_size": null, "mean_absolute_difference_in_changes_between_members_as_percent_of_their_mean_size": null}, "DD-PBE0 against r²SCAN": {"on_each_member's_sign": {"agree": 1, "disagree": 0, "too_close_to_tell": 1}, "on_each_pair's_order": {"agree": 0, "disagree": 0, "too_close_to_tell": 1}, "mean_difference": -0.3, "mean_absolute_difference_as_percent_of_the_mean_size": null, "mean_absolute_difference_in_changes_between_members_as_percent_of_their_mean_size": null}, "HISS against r²SCAN": {"on_each_member's_sign": {"agree": 0, "disagree": 0, "too_close_to_tell": 2}, "on_each_pair's_order": {"agree": 0, "disagree": 0, "too_close_to_tell": 1}, "mean_difference": -0.95, "mean_absolute_difference_as_percent_of_the_mean_size": null, "mean_absolute_difference_in_changes_between_members_as_percent_of_their_mean_size": null}, "HSE06, relaxed against r²SCAN": {"on_each_member's_sign": {"agree": 1, "disagree": 0, "too_close_to_tell": 1}, "on_each_pair's_order": {"agree": 0, "disagree": 0, "too_close_to_tell": 1}, "mean_difference": -0.2, "mean_absolute_difference_as_percent_of_the_mean_size": null, "mean_absolute_difference_in_changes_between_members_as_percent_of_their_mean_size": null}}}]}